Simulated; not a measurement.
{"formula": "C2H8N2", "space_group": "P2_1/c", "property": "effective masses", "method": {"name": "r²SCAN+rVV10 without spin–orbit coupling or phonons, as the bare bands' conductivity masses, averaged over each edge's carriers at 300 K", "program": "The DFT code and BoltzTraP2 26.3.1", "known_error": "We have no test on crystals of molecules, whose masses depend strongly on the functional, and whose real carriers often hop as small polarons."}, "notes": ["A carrier's mass is the harmonic mean over directions.", "The distance to the next band is the least at one k-point, among the states within 0.1 eV of the edge.", "Coordinates of k are in the reciprocal axes of the conventional cell.", "The remaining notes are on the crystal's structure and ground state.", "In a crystal of molecules, the gap in r²SCAN+rVV10 was typically 35 to 45% narrower than by G₀W₀ in our tests."], "values": {"electron_mass_mₑ": 0.71, "electron_masses_by_direction_mₑ": {"at 11° from [10−1]": 0.56, "along b": 0.58, "at 16° from [101]": 1.4}, "electron_density_of_states_mass_mₑ": 0.74, "effective_density_of_conduction_states_at_300_K_per_cm3": 1.6e+19, "conduction_bottom_at": "zone-boundary point k = (0.5, 0, 0)", "distance_to_the_next_conduction_band_eV": 0.91, "hole_mass_mₑ": 2.3, "hole_masses_by_direction_mₑ": {"at 14° from the normal to the bc plane": 1.7, "along b": 2.1, "at 14° from c": 4.3}, "hole_density_of_states_mass_mₑ": 3.6, "effective_density_of_valence_states_at_300_K_per_cm3": 1.7e+20, "valence_top_at": "near k = (0.23, 0.03, −0.35)", "distance_to_the_next_valence_band_eV": 0.34}, "structure": {"cell": {"a": 4.904, "b": 6.934, "c": 5.337, "beta": 114.89}, "sites": [["C", "4e", 0.0528, 0.0722, 0.1191], ["H", "4e", 0.0225, 0.0077, 0.2935], ["H", "4e", 0.0934, 0.6993, 0.444], ["H", "4e", 0.3946, 0.1976, 0.0529], ["H", "4e", 0.4999, 0.0153, 0.2679], ["N", "4e", 0.3657, 0.1341, 0.2138]], "relaxed_in": "r²SCAN+rVV10", "starting_structure": "a measured one from the Crystallography Open Database"}, "ground_state": {"method": "r²SCAN+rVV10", "program": "dft", "energy_above_hull_meV_per_atom": 86, "magnetic_order": "none"}, "notes_on_the_results": {"notes": ["The remaining notes are on the crystal's structure and ground state.", "Its volume ends 9% smaller than in the measured structure from which it began. The calculation leaves out thermal and zero-point expansion."]}, "run_times": {"this_property": ["r²SCAN+rVV10 single point with band energies, 5 runs (24 atoms, 60 k-points): from 3 s (bands at 108 k-points) to 24 s (bands at 320 k-points) on 16 vCPUs, summing to 48 s.", "r²SCAN+rVV10 single point with band energies (24 atoms, 60 k-points, bands at 1 k-point): 7 s on 4 vCPUs (Intel Xeon).", "BoltzTraP2, band interpolation and Boltzmann transport (24 atoms, 3 bands, 610 irreducible k-points): 7 s on 4 vCPUs (Intel Xeon).", "Together these used 14 vCPU-minutes."]}}